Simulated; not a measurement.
{"material": "amorphous Ge₅₀Si₁₁Se₃₉", "nominal_atomic_percent": {"Ge": 50.0, "Se": 39.0, "Si": 11.0}, "how_its_cells_were_made": "A learned potential (a NEP) cooled 6 melts of about 100 atoms (starting temperature 1200 K) at 0.7 K/ps, under 0.3 GPa, and another, PET-MAD, annealed them. VASP, in r²SCAN+rVV10 without spin, then relaxed each glass's atoms and volume at 0 K. The melts were cooled under a load, which was chosen to bring six trial glasses near their measured densities. So fast a quench leaves more disorder than a real glass has, and the composition may really crystallise or unmix.", "cell": "Number 6 of 6. One cell's values scatter about the glass's.", "atoms_in_the_cell": {"Ge": 50, "Se": 39, "Si": 11}, "structure": {"method": "A learned potential's quench, last relaxed in r²SCAN+rVV10 by our DFT code.", "cubic_cell_side_angstrom": 13.677, "positions_angstrom": {"Ge": [[9.32, 1.78, 5.77], [5.86, 10.54, 8.92], [2.81, 2.33, 3.68], [8.15, 9.18, 11.76], [6.47, 3.25, 3.85], [10.16, 10.45, 10.78], [7.57, 4.08, 8.74], [2.62, 10.77, 11.43], [6.56, 8.03, 5.12], [11.56, 0.83, 6.31], [12.06, 8.72, 7.84], [0.89, 3.49, 6.33], [1.11, 12.77, 11.19], [3.33, 3.66, 7.68], [10.19, 11.07, 4.73], [12.79, 0.85, 4.08], [2.43, 8.33, 7.9], [3.17, 7.03, 2.94], [9.6, 12.64, 2.81], [5.8, 0.37, 11.93], [8.23, 11.68, 6.19], [1.94, 9.05, 5.51], [11.71, 12.81, 8.21], [12.07, 6.46, 6.63], [2.75, 3.3, 11.37], [3.86, 2.25, 1.42], [7.05, 12.64, 9.76], [3.41, 10.36, 9.05], [2.06, 1.06, 12.39], [6.57, 8.31, 9.95], [7.29, 6.56, 8.38], [7.38, 0.28, 5.99], [0.71, 9.23, 11.23], [7.18, 0.9, 0.35], [0.39, 2.98, 3.97], [5.99, 0.48, 8.03], [0.57, 0.07, 8.96], [10.99, 4.57, 7.78], [12.08, 10.91, 6.6], [12.31, 10.2, 12.1], [6.14, 0.73, 3.98], [3.63, 6.22, 8.54], [3.84, 0.23, 4.46], [12.08, 8.74, 0.4], [0.53, 12.49, 3.98], [5.49, 2.8, 8.81], [2.88, 10.46, 0.49], [0.81, 11.19, 6.01], [0.58, 9.38, 1.62], [2.16, 12.18, 7.87]], "Se": [[4.17, 4.14, 4.41], [6.18, 3.02, 1.28], [8.08, 8.16, 0.55], [9.48, 1.34, 10.93], [8.6, 4.19, 12.76], [6.47, 10.86, 12.46], [11.19, 1.6, 0.42], [1.52, 7.35, 12.65], [12.5, 2.69, 7.62], [3.66, 0.29, 6.91], [5.48, 6.29, 6.8], [9.53, 9.04, 3.63], [0.13, 5.96, 9.66], [6.12, 11.12, 2.52], [0.84, 1.27, 0.83], [0.76, 7.83, 3.65], [9.82, 11.55, 0.68], [9.51, 2.58, 3.48], [0.71, 5.89, 6.35], [7.54, 6.0, 3.53], [10.81, 4.87, 10.12], [6.16, 10.46, 6.49], [4.0, 8.92, 4.28], [8.79, 7.52, 6.69], [1.96, 2.25, 9.27], [13.5, 3.78, 12.23], [3.97, 0.2, 13.64], [9.16, 11.87, 8.38], [2.72, 12.36, 3.03], [12.9, 11.21, 2.49], [4.39, 8.39, 0.63], [5.35, 2.74, 11.25], [4.76, 6.88, 10.62], [13.31, 4.51, 2.25], [11.15, 5.92, 4.49], [2.97, 4.3, 0.5], [12.92, 12.43, 12.64], [11.56, 6.63, 13.08], [10.39, 8.37, 9.49]], "Si": [[0.8, 3.52, 0.61], [9.03, 3.58, 10.59], [0.38, 8.18, 9.11], [10.87, 0.97, 2.6], [8.98, 5.72, 5.21], [8.92, 3.91, 6.76], [13.48, 6.07, 11.95], [7.28, 13.12, 2.35], [6.28, 9.72, 0.72], [9.95, 9.41, 1.43], [9.15, 1.97, 13.14]]}}, "density": {"method": "The volume that VASP's r²SCAN+rVV10 gave after the learned potential's quench.", "known_error": "It was about 4% under the measured density in 32 chalcogenide glasses and films.", "g_per_cm3": 4.56}, "thermal_conductivity": {"method": "Calculated by the harmonic theory of Allen and Feldman, in r²SCAN+rVV10 without spin, by our plane-wave PAW DFT code. That relaxed the cell's atoms again at its volume, to 0.003 eV/Å, and found its force constants by perturbation theory, at 300 eV and Γ. They were interpolated to 4×4×4 wavevectors, with the long-ranged forces of the Born charges. A mode's diffusivity sums its couplings to the others by the heat flux, and we gave that sum's delta function a Gaussian's standard deviation of 0.49 meV, which is four spacings of the lower half of the modes. The modes have Bose–Einstein statistics, and the structure is frozen at every temperature. Anharmonicity, the long free paths of sound waves, any electrons' heat and a film's interfaces are left out.", "known_error": "It usually reads low, and it failed its check on changes. For about 35 chalcogenide glasses and films at room temperature, it gave a median of about 0.75 of the measured value, and 0.6 to 1.15 for eight in ten. Most bulk selenides read about 0.7, as did Ge₂Sb₂Te₅, the best-measured film, while one laboratory's films and two Te-rich glasses mostly read high. It followed the changes among bulk Ge–Ga–Se glasses, but among like tellurides it did worse than assuming none. Other temperatures are unchecked, and many such glasses soften or crystallise below 600 K.", "at_300_k_w_per_m_k": 0.244, "along_x_y_and_z_at_300_k_w_per_m_k": [0.271, 0.217, 0.244], "by_temperature_w_per_m_k": {"100 K": 0.212, "150 K": 0.23, "200 K": 0.238, "250 K": 0.242, "300 K": 0.244, "400 K": 0.246, "500 K": 0.247, "600 K": 0.248}}, "dielectric_response": {"method": "Perturbation theory in r²SCAN+rVV10 by our DFT code, on one shifted k-point, with the ions' part from the harmonic modes at Γ. One soft mode can dominate that part in a cell.", "known_error": "These weren't checked against measurements, and defect levels in a quenched cell's gap can inflate them. In 99 chalcogenide cells the electronic constant was a median 6% above that of a method in VASP, and the static one 9%. In this cell, the program warned that the k-points may be too few for this response.", "electronic_dielectric_constant": 15.0, "static_dielectric_constant": 23.5, "mean_born_charges_e": {"Ge": 1.09, "Se": -1.9, "Si": 1.78}}, "run_times": ["r²SCAN+rVV10 relaxation, perturbation theory with a field and Allen–Feldman sums in our DFT code (100 atoms): 873 s on 16 vCPUs (AMD EPYC)."]}